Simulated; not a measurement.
{"material": "amorphous SiO₂/largely crystalline HfO₂ with an oxide layer of 75% Zr and 25% Pr", "family": "dipole layers between amorphous silica and largely crystalline hafnia", "design": {"dopant": "Pr", "codopant": "Zr", "share": 75}, "added_cations_1e14_per_cm2": {"Pr": 1.81, "Zr": 5.44}, "method": "Learned potentials made this structure. NEP89 quenched the two films, and PET-MAD relaxed them, and then, with every mass set to 25 u, melted the middle of the stack at 5000 K, held it at 3200 K for 4.5 ps, cooled it to 1400 K in 9 ps and then to 100 K, and relaxed it. r²SCAN in our DFT code at 500 eV (PAW, Γ point, dipole correction) then relaxed it for up to 12 steps, towards 0.12 eV/Å. Atoms tagged 0 stayed where the potentials put them, and those tagged 2 moved as one body. The undoped stacks' and crystalline oxides' values were calculated beforehand in our DFT code, with the same PAW files. A threshold shift is the vacuum step of a blank, which is the same stack with a layer of HfO₂, less this stack's. The learned potential is poor for open 4f shells, so it melted La in place of Pr, and only the DFT relaxation tells the two apart. There Pr is trivalent, with its 4f electrons held in the core, so their levels are left out of the gap.", "check_against_measurements": "This method missed its check: for six elements, differences between mean shifts were 0.32 V off, where 0.25 was allowed and predicting no change gives 0.44. That supports a large change's direction, and not its size. The other quantities are unchecked. No measured shift was compared for Pr. No measured shift was compared for Zr.", "limits": "There is no silicon channel, gate metal or fixed charge, and the layer was put at the interface by hand. The potentials have no explicit long-range electrostatics. PET-MAD's energies favour large dipoles more than r²SCAN's do, so it probably exaggerates differences between layers. The slab's free faces can set its gap. The melt's height is fixed by an assumed volume for each oxide, which the added thickness mostly repeats.", "note": "This is one small glass. Its step scatters from glass to glass by 0.6 to 1.2 V, depending on the layer, so only the mean of many is a prediction. A state's shares are as our DFT code divides it among the atoms, and another division would give other shares.", "caution": "Some of these results are doubtful; see the notes after them.", "zero_of_the_shifts": "The blank only adds HfO₂ to HfO₂, which should shift nothing, yet its vacuum step lies 0.26 ± 0.05 V from that of the stack with no layer, for an unknown cause. So the zero of these shifts is unsure by about that much, and those from the blank were mostly more negative than the measured ones.", "threshold_shift_of_all_cells_V": {"mean": -0.261, "standard_error": 0.068, "cells": 128, "mean_from_the_stack_with_no_layer": 0.004}, "r2SCAN": {"vacuum_step_hafnia_less_silica_eV": -0.864, "slab_gap_eV": 4.219, "highest_filled_state_shares": {"O": 0.96, "Si": 0.0, "Hf": 0.04, "Zr": 0.0, "Pr": 0.0}, "lowest_empty_state_shares": {"O": 0.34, "Si": 0.01, "Hf": 0.09, "Zr": 0.55, "Pr": 0.01}, "threshold_shift_V": -1.139, "largest_force_left_eV_per_angstrom": 0.111, "dopants": {"Pr": {"effective_coordination_number": 3.96, "oxygen_bond_angstrom": 2.333, "share_of_its_oxygens_on_Si": 0.56, "share_of_its_oxygens_on_Hf": 0.11}, "Zr": {"effective_coordination_number": 5.63, "oxygen_bond_angstrom": 2.112, "share_of_its_oxygens_on_Si": 0.37, "share_of_its_oxygens_on_Hf": 0.56}}, "Si_O_Si_bridges": 42, "oxygens_on_one_Si": 12, "O_O_bonds": 0}, "structure_from_the_learned_potentials": {"cell_angstrom": [10.5, 10.5, 30.0], "elements": "O O Si O Si Si Si O O O O Si O O O O O O O Si O Si O Si O Si Si O O Si O Si O O O O O Si O O Si O Si Si O O Si O O O O Si Si O O O Si O Si O O O O O O O O Si O Si Si O Hf O O Hf O Hf O O Hf O Hf O O O O O Hf Hf O O Hf O O O O Hf O O Hf O O O O O O O Hf Hf O O O O Hf O Hf O Hf Hf O O Hf Hf Hf O O Hf O O Hf O Hf O O O O Hf O Hf O O O O O Zr O O O O O Zr Zr O O O O Pr O Pr Zr Zr Zr O O O O", "tags": "01110001101101101001010101101101101111000100010111111011000110001001110122111111122221211221121121211211112212212122222112221121222221112211212111111111111111111111111", "positions_angstrom": [[1.367, 3.552, 9.257], [1.341, 4.903, 11.468], [6.903, 4.8, 9.809], [5.514, 3.715, 12.821], [2.68, 0.043, 7.462], [1.785, 3.06, 7.76], [7.221, 2.867, 6.145], [4.555, 9.668, 13.265], [8.755, 9.5, 11.205], [1.906, 1.447, 7.693], [6.423, 8.335, 11.471], [5.113, 9.258, 11.817], [5.672, 4.278, 8.849], [1.912, 9.187, 13.603], [3.798, 5.61, 12.075], [3.459, 10.0, 8.808], [2.495, 3.851, 13.571], [0.466, 3.497, 6.835], [2.461, 7.602, 8.787], [1.676, 5.549, 16.101], [6.526, 1.433, 5.744], [0.886, 7.921, 13.48], [8.234, 2.994, 7.498], [7.238, 9.608, 10.794], [9.153, 5.465, 6.768], [5.382, 5.272, 12.379], [8.538, 0.539, 15.791], [6.089, 9.77, 6.978], [6.053, 0.133, 11.413], [3.169, 10.037, 14.098], [8.081, 5.749, 9.086], [10.373, 9.404, 11.088], [10.075, 3.019, 10.993], [5.876, 3.805, 6.358], [0.542, 2.119, 13.685], [0.294, 8.112, 11.96], [6.189, 5.622, 11.007], [1.096, 3.454, 10.802], [10.291, 7.312, 8.081], [7.688, 7.738, 7.556], [4.943, 3.433, 7.669], [9.397, 0.282, 14.418], [8.811, 6.591, 7.888], [9.366, 3.856, 6.615], [3.839, 0.305, 6.314], [3.87, 8.676, 10.952], [5.399, 0.698, 6.71], [2.07, 2.355, 11.528], [8.75, 4.62, 12.748], [5.768, 6.253, 13.619], [1.696, 6.5, 13.458], [2.361, 5.242, 12.678], [8.692, 3.393, 11.745], [5.242, 8.067, 8.768], [7.609, 3.523, 10.544], [0.326, 4.818, 15.467], [3.756, 8.474, 9.339], [8.5, 3.417, 5.226], [6.584, 8.789, 8.145], [3.062, 1.174, 13.737], [10.269, 7.845, 14.635], [1.533, 9.385, 7.165], [3.312, 3.668, 7.458], [7.314, 9.8, 9.194], [3.501, 9.728, 15.598], [0.505, 9.265, 9.558], [5.182, 1.82, 7.901], [9.886, 1.124, 13.123], [8.514, 1.946, 12.634], [2.06, 2.35, 13.159], [1.046, 8.33, 8.344], [0.168, 0.264, 11.961], [8.494, 9.647, 23.24], [4.996, 0.582, 24.767], [1.592, 4.665, 17.465], [1.375, 0.581, 18.592], [1.487, 9.285, 21.191], [5.018, 5.368, 19.377], [1.392, 9.531, 17.184], [7.213, 9.05, 18.915], [10.202, 2.71, 20.678], [10.242, 5.515, 22.958], [1.49, 4.396, 23.244], [3.244, 0.259, 22.955], [3.243, 5.506, 22.949], [3.021, 9.426, 19.108], [10.244, 0.264, 22.947], [5.15, 4.177, 21.092], [1.599, 5.344, 19.409], [6.744, 6.982, 24.34], [1.492, 0.581, 24.768], [3.278, 4.216, 19.385], [4.851, 0.219, 19.368], [1.49, 3.023, 24.718], [5.217, 4.819, 17.363], [8.505, 4.148, 21.03], [4.989, 3.024, 24.722], [8.51, 5.359, 19.322], [3.242, 2.98, 22.762], [8.62, 2.12, 16.228], [6.707, 2.66, 20.692], [8.491, 5.835, 24.774], [3.304, 1.435, 18.936], [1.447, 4.106, 21.122], [1.506, 6.826, 20.773], [10.365, 4.109, 19.164], [10.243, 8.238, 22.761], [6.743, 8.236, 22.757], [6.819, 7.905, 20.604], [10.244, 6.985, 24.346], [4.994, 5.833, 24.763], [4.968, 6.911, 20.777], [10.244, 2.988, 22.76], [6.805, 3.902, 19.1], [3.244, 6.98, 24.337], [3.244, 8.232, 22.753], [10.245, 1.731, 24.342], [6.745, 0.263, 22.95], [6.744, 1.729, 24.345], [3.161, 2.683, 20.652], [1.182, 1.86, 17.092], [8.495, 0.581, 24.768], [1.493, 9.646, 23.239], [3.244, 1.729, 24.346], [10.335, 8.078, 20.652], [4.934, 1.647, 20.911], [8.493, 8.276, 24.714], [3.187, 8.06, 20.632], [4.993, 8.274, 24.711], [8.496, 3.023, 24.716], [4.993, 4.392, 23.243], [6.744, 5.511, 22.952], [8.494, 4.398, 23.245], [1.402, 1.586, 20.552], [8.501, 9.404, 21.089], [8.611, 6.864, 20.788], [1.496, 8.275, 24.712], [4.995, 9.646, 23.239], [5.034, 9.412, 20.945], [8.51, 0.143, 19.418], [1.496, 5.834, 24.769], [9.945, 1.554, 18.887], [6.738, 2.984, 22.765], [3.287, 6.792, 18.815], [6.882, 4.696, 15.394], [10.404, 3.343, 17.12], [8.654, 4.551, 17.361], [3.144, 5.485, 15.449], [8.359, 7.548, 16.558], [6.702, 1.179, 19.058], [5.678, 2.284, 15.888], [5.109, 5.758, 15.525], [6.793, 3.473, 16.974], [5.239, 7.556, 16.332], [1.521, 7.124, 16.553], [10.247, 9.404, 19.101], [7.053, 10.391, 15.479], [5.862, 1.775, 13.816], [5.04, 9.64, 17.67], [8.777, 5.821, 14.669], [10.257, 8.22, 17.162], [3.265, 8.551, 17.226], [6.796, 8.854, 16.879], [8.471, 1.568, 20.931], [10.261, 6.781, 18.754], [6.793, 6.456, 19.09], [8.942, 10.084, 17.062]]}, "structure_after_r2SCAN": {"cell_angstrom": [10.5, 10.5, 30.0], "elements": "O O Si O Si Si Si O O O O Si O O O O O O O Si O Si O Si O Si Si O O Si O Si O O O O O Si O O Si O Si Si O O Si O O O O Si Si O O O Si O Si O O O O O O O O Si O Si Si O Hf O O Hf O Hf O O Hf O Hf O O O O O Hf Hf O O Hf O O O O Hf O O Hf O O O O O O O Hf Hf O O O O Hf O Hf O Hf Hf O O Hf Hf Hf O O Hf O O Hf O Hf O O O O Hf O Hf O O O O O Zr O O O O O Zr Zr O O O O Pr O Pr Zr Zr Zr O O O O", "tags": "01110001101101101001010101101101101111000100010111111011000110001001110122111111122221211221121121211211112212212122222112221121222221112211212111111111111111111111111", "positions_angstrom": [[1.367, 3.552, 9.257], [1.45, 4.924, 11.475], [6.952, 4.758, 9.8], [5.688, 3.682, 12.828], [2.68, 0.043, 7.462], [1.785, 3.06, 7.76], [7.221, 2.867, 6.145], [4.711, 9.646, 13.257], [8.822, 9.429, 11.212], [1.906, 1.447, 7.693], [6.477, 8.298, 11.42], [5.192, 9.237, 11.791], [5.672, 4.278, 8.849], [2.086, 9.272, 13.61], [3.946, 5.55, 11.983], [3.459, 10.0, 8.808], [2.66, 3.878, 13.545], [0.466, 3.497, 6.835], [2.461, 7.602, 8.787], [2.045, 5.58, 16.048], [6.526, 1.433, 5.744], [1.112, 7.975, 13.466], [8.234, 2.994, 7.498], [7.313, 9.576, 10.789], [9.153, 5.465, 6.768], [5.514, 5.224, 12.364], [8.848, 0.591, 15.752], [6.089, 9.77, 6.978], [6.153, 0.112, 11.42], [3.36, 10.094, 14.098], [8.081, 5.749, 9.086], [10.44, 9.416, 11.094], [10.178, 3.023, 11.054], [5.876, 3.805, 6.358], [0.726, 2.146, 13.633], [0.456, 8.17, 11.976], [6.293, 5.598, 10.991], [1.187, 3.476, 10.818], [10.291, 7.312, 8.081], [7.688, 7.738, 7.556], [4.943, 3.433, 7.669], [9.67, 0.275, 14.372], [8.811, 6.591, 7.888], [9.366, 3.856, 6.615], [3.839, 0.305, 6.314], [3.912, 8.704, 10.947], [5.399, 0.698, 6.71], [2.217, 2.389, 11.487], [8.873, 4.65, 12.76], [5.88, 6.262, 13.547], [1.94, 6.57, 13.403], [2.527, 5.259, 12.646], [8.781, 3.424, 11.773], [5.242, 8.067, 8.768], [7.713, 3.509, 10.538], [0.712, 4.832, 15.41], [3.756, 8.474, 9.339], [8.5, 3.417, 5.226], [6.584, 8.789, 8.145], [3.278, 1.219, 13.676], [10.542, 7.869, 14.657], [1.533, 9.385, 7.165], [3.312, 3.668, 7.458], [7.314, 9.8, 9.194], [3.785, 9.862, 15.584], [0.505, 9.265, 9.558], [5.182, 1.82, 7.901], [10.046, 1.17, 13.084], [8.624, 1.967, 12.676], [2.246, 2.382, 13.119], [1.046, 8.33, 8.344], [0.236, 0.316, 11.872], [8.944, 9.696, 23.167], [5.446, 0.631, 24.694], [1.988, 4.689, 17.408], [1.822, 0.635, 18.53], [1.915, 9.349, 21.11], [5.451, 5.437, 19.316], [1.777, 9.552, 17.167], [7.586, 9.134, 18.873], [10.636, 2.762, 20.615], [10.692, 5.564, 22.886], [1.94, 4.445, 23.171], [3.694, 0.308, 22.883], [3.692, 5.555, 22.876], [3.448, 9.515, 19.057], [10.694, 0.313, 22.875], [5.598, 4.231, 21.015], [2.019, 5.403, 19.343], [7.194, 7.031, 24.268], [1.942, 0.63, 24.696], [3.709, 4.298, 19.329], [5.29, 0.286, 19.304], [1.939, 3.072, 24.645], [5.597, 4.874, 17.324], [8.946, 4.204, 20.96], [5.439, 3.073, 24.649], [8.94, 5.427, 19.244], [3.692, 3.029, 22.689], [8.995, 2.164, 16.184], [7.151, 2.721, 20.619], [8.941, 5.884, 24.702], [3.742, 1.506, 18.866], [1.88, 4.161, 21.047], [1.943, 6.89, 20.691], [10.78, 4.16, 19.104], [10.692, 8.286, 22.688], [7.193, 8.285, 22.684], [7.25, 7.964, 20.543], [10.694, 7.034, 24.273], [5.443, 5.882, 24.69], [5.393, 6.973, 20.712], [10.694, 3.037, 22.688], [7.257, 3.977, 19.027], [3.694, 7.028, 24.264], [3.693, 8.281, 22.68], [10.695, 1.78, 24.269], [7.195, 0.312, 22.877], [7.194, 1.778, 24.273], [3.605, 2.746, 20.575], [1.63, 1.892, 17.014], [8.944, 0.63, 24.695], [1.943, 9.695, 23.166], [3.694, 1.778, 24.273], [10.762, 8.133, 20.585], [5.375, 1.708, 20.838], [8.943, 8.325, 24.641], [3.619, 8.129, 20.562], [5.442, 8.323, 24.638], [8.945, 3.072, 24.643], [5.443, 4.44, 23.17], [7.194, 5.56, 22.879], [8.944, 4.447, 23.173], [1.839, 1.652, 20.47], [8.931, 9.458, 21.022], [9.043, 6.916, 20.715], [1.945, 8.324, 24.639], [5.444, 9.694, 23.167], [5.471, 9.475, 20.88], [8.931, 0.205, 19.348], [1.945, 5.883, 24.697], [10.377, 1.621, 18.795], [7.188, 3.033, 22.692], [3.718, 6.883, 18.732], [7.23, 4.817, 15.356], [10.807, 3.334, 17.108], [9.083, 4.621, 17.251], [3.487, 5.507, 15.359], [8.723, 7.575, 16.554], [7.136, 1.257, 18.987], [6.063, 2.37, 15.861], [5.445, 5.821, 15.488], [7.189, 3.552, 16.908], [5.598, 7.634, 16.264], [1.884, 7.152, 16.494], [10.632, 9.446, 19.03], [7.36, 10.461, 15.435], [6.063, 1.703, 13.8], [5.429, 9.713, 17.591], [9.184, 5.807, 14.734], [10.639, 8.256, 17.107], [3.668, 8.613, 17.19], [7.17, 8.9, 16.837], [8.913, 1.621, 20.86], [10.677, 6.819, 18.693], [7.222, 6.529, 19.022], [9.273, 10.136, 17.011]]}, "notes_on_the_results": {"known_limit": "Where our DFT code holds a lanthanide's 4f shell in the core, it uses pslibrary's PAW files with an added f projector. That projector was set by agreement with VASP, so a repeat in VASP isn't wholly independent. "}, "run_times": ["melt and quench of 2 cells with the learned potential PET-MAD, 64 runs (167 atoms): 2,138 to 7,939 s each on 4 vCPUs (AMD EPYC, Intel Xeon).", "r²SCAN relaxation in our DFT code, 128 runs (167 atoms): 136 to 1,283 s each on 16 vCPUs (AMD EPYC, Intel Xeon).", "HSE06 single point in our DFT code, 4 runs (167 atoms): 531 to 1,352 s each on 16 vCPUs (AMD EPYC, Intel Xeon)."]}